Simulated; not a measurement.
{"formula": "Cr2Ni9Sb", "space_group": "P4/mmm", "property": "plasma frequency and Fermi velocity", "method": {"name": "r²SCAN", "program": "The DFT code and BoltzTraP2 26.3.1", "known_error": "In our tests on 28 metals, its plasma frequencies missed the measured ones by 13% in the median and were mostly too high, most of all in the magnets Fe and FeSn, at 1.7 and 2.6 times the measured."}, "notes": ["BoltzTraP2 interpolated the bands from 945 irreducible k-points. The sums over the Fermi surface are at 300 K, without spin–orbit coupling. The plasma frequency is Drude's, unscreened. All electrons are taken to have one mean free path λ, which isn't calculated. Correlations that make electrons heavier are left out.", "These are the figures of the magnetic order that is given, and can change much with that order.", "The remaining notes are on the crystal's structure and ground state.", "r²SCAN puts the magnetic metals Cr, Fe and Co too low in energy beside many of their compounds, so one that has been made can seem unstable, most of all where that element is among its competing phases.", "r²SCAN can give a metal moments that are too large, or that the real one lacks, and can choose the wrong order."], "values": {"plasma_frequency_eV": 2.57, "rms_fermi_velocity_1e5_m_per_s": 1.88, "resistivity_times_mean_free_path_1e-16_ohm_m2": 15.6, "lowest_plasma_frequency_eV": 1.99, "highest_plasma_frequency_eV": 2.82, "resistivity_times_mean_free_path_along_best_axis_1e-16_ohm_m2": 12.9, "resistivity_times_mean_free_path_along_worst_axis_1e-16_ohm_m2": 26.4, "spin_polarisation_of_current_percent": 58}, "structure": {"cell": {"a": 3.595, "c": 10.692}, "sites": [["Cr", "2g", 0, 0, 0.3399], ["Ni", "1c", 0.5, 0.5, 0], ["Ni", "2e", 0, 0.5, 0.5], ["Ni", "2h", 0.5, 0.5, 0.3379], ["Ni", "4i", 0, 0.5, 0.1766], ["Sb", "1a", 0, 0, 0]], "relaxed_in": "r²SCAN", "starting_structure": "a calculated one from the Alexandria database"}, "ground_state": {"method": "r²SCAN", "program": "dft", "energy_above_hull_meV_per_atom": 33, "magnetic_order": "ferromagnetic"}, "notes_on_the_results": {"notes": ["The plasma frequency is 2.82 eV in the ab plane and 1.99 along c, with a root mean square of 2.57.", "The resistivity times λ is 12.9 × 10⁻¹⁶ Ω m² in the ab plane and 26.4 along c, with a harmonic mean of 15.6.", "The mean plasma frequency is 2.28 eV for the majority spin and 1.18 eV for the minority spin, which add in squares. In these sums the two spins have 0.62 and 0.20 states per eV and atom, with root-mean-square velocities of 1.92 and 1.75 × 10⁵ m/s. With one relaxation time, the current's spin polarisation is 58%, in favour of the majority spin."]}, "run_times": {"this_property": ["r²SCAN single point with band energies, 9 runs (12 atoms, 784 k-points, spin-polarised): from 22 s (bands at 60 k-points) to 46 s (bands at 320 k-points) on 16 vCPUs, summing to 4.6 min.", "BoltzTraP2, band interpolation and Boltzmann transport, 4 runs (12 atoms, 25 bands): from 9 s (60 irreducible k-points) to 21 s (945 irreducible k-points) on 4 vCPUs (AMD EPYC), summing to 52 s.", "Together these used 77 vCPU-minutes."]}}